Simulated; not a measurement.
{"formula": "La7YAl8O24", "space_group": "Pm-3m", "property": "effective masses", "method": {"name": "r²SCAN without spin–orbit coupling or phonons, as the bare bands' conductivity masses, averaged over each edge's carriers at 300 K", "program": "The DFT code and BoltzTraP2 26.3.1", "known_error": "In our tests against HSE06 with spin–orbit coupling, r²SCAN's mean masses were 8% off for the electrons of 12 semiconductors and 13% off for the holes of nine, which were mostly too light."}, "notes": ["The distance to the next band is the least at one k-point, among the states within 0.1 eV of the edge.", "The calculated cell is nearly 8 copies of a smaller one. That folds the bands, so the next band can be the same one, brought from another wavevector.", "The remaining notes are on the crystal's structure and ground state.", "The gap in r²SCAN is typically 20 to 30% too narrow, by our tests."], "structure": {"cell": {"a": 7.549}, "sites": [["La", "1a", 0, 0, 0], ["La", "3c", 0, 0.5, 0.5], ["La", "3d", 0.5, 0, 0], ["Y", "1b", 0.5, 0.5, 0.5], ["Al", "8g", 0.2514, 0.2514, 0.2514], ["O", "12i", 0, 0.2506, 0.2506], ["O", "12j", 0.5, 0.253, 0.253]], "relaxed_in": "r²SCAN", "starting_structure": "a calculated one from the Materials Project"}, "values": {"electron_mass_mₑ": 0.58, "electron_density_of_states_mass_mₑ": 0.9, "effective_density_of_conduction_states_at_300_K_per_cm3": 2.1e+19, "distance_to_the_next_conduction_band_eV": 0.0, "hole_mass_mₑ": 1.6, "hole_density_of_states_mass_mₑ": 6.0, "effective_density_of_valence_states_at_300_K_per_cm3": 3.7e+20, "distance_to_the_next_valence_band_eV": 0.0}, "ground_state": {"method": "r²SCAN", "program": "dft", "energy_above_hull_meV_per_atom": 20, "magnetic_order": "none"}, "notes_on_the_results": {"notes": ["Two bands meet at the conduction bottom, to within 5 meV.", "Three bands meet at the valence top, to within 5 meV."]}, "run_times": {"this_property": ["r²SCAN single point with band energies, 5 runs (40 atoms, 3×3×3 k-mesh): from 12 s (bands at 14 k-points) to 77 s (bands at 320 k-points) on 16 vCPUs (AMD EPYC), summing to 3.2 min.", "r²SCAN single point with band energies (40 atoms, 3×3×3 k-mesh, bands at 5 k-points): 13 s on 4 vCPUs (AMD EPYC).", "BoltzTraP2, band interpolation and Boltzmann transport (40 atoms, 11 bands, 189 irreducible k-points): 8 s on 4 vCPUs (AMD EPYC).", "Together these used 53 vCPU-minutes."]}}